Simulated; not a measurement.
{"formula": "CsTlHgCl4", "space_group": "P2_1/m", "property": "spin–orbit splittings at the band edges", "method": {"name": "r²SCAN with spin–orbit coupling", "program": "dft", "known_error": "In our tests on 11 semiconductors with no atom heavier than tellurium, r²SCAN's split-off energies were typically 5% under the measured ones (in Carrier and Wei, arXiv:cond-mat/0403409), while its gaps are usually too narrow, and its spin splittings have had only one test against measurement (Sakano et al., arXiv:1205.3005)."}, "notes": ["The bands, and so the gap, were made self-consistent with spin–orbit coupling, with no atom moved.", "The crystal has an inversion, which with time reversal keeps every level twofold, so no band's spins are split.", "Coordinates of k are in the reciprocal axes of the conventional cell.", "The remaining notes are on the crystal's structure and ground state.", "Without spin–orbit coupling, the gap in r²SCAN+rVV10 of a halide of Tl or Pb is typically about 10% too narrow."], "caution": "The crystal's structure or ground state is in some doubt; see the notes after the results.", "values": {"r²SCAN_gap_without_the_coupling_eV": 3.14, "r²SCAN_gap_with_the_coupling_eV": 3.14, "valence_top_at": "near k = (0.5, 0.25, 0)", "conduction_bottom_at": "near k = (0.04, 0, 0.04)", "valence_spin_splitting_meV": 0, "valence_spin_splitting_coefficient_α_eV_Å": 0, "conduction_spin_splitting_meV": 0, "conduction_spin_splitting_coefficient_α_eV_Å": 0}, "structure": {"cell": {"a": 6.262, "b": 7.294, "c": 10.547, "beta": 115.77}, "sites": [["Cs", "2e", 0.1872, 0.25, 0.4198], ["Tl", "2e", 0.35, 0.25, 0.9926], ["Hg", "2e", 0.724, 0.25, 0.8027], ["Cl", "2e", 0.8364, 0.25, 0.6105], ["Cl", "2e", 0.9023, 0.25, 0.0625], ["Cl", "4f", 0.5757, 0.0145, 0.2558]], "relaxed_in": "r²SCAN+rVV10", "starting_structure": "a calculated one from the Alexandria database"}, "ground_state": {"method": "r²SCAN+rVV10", "program": "dft", "energy_above_hull_meV_per_atom": 36, "magnetic_order": "none"}, "notes_on_the_results": {"notes": ["Without the coupling, neither edge is a threefold level that lies clear of the other bands, so no split-off energy is given.", "The remaining notes are on the crystal's structure and ground state.", "The crystal's relaxation moved far from the starting structure."]}, "run_times": {"this_property": ["r²SCAN single point, 2 runs (14 atoms): 12 s (24 k-points) and 30 s (90 k-points) on 4 vCPUs (Intel Xeon).", "r²SCAN single point with band energies, 2 runs (14 atoms, 24 k-points): 9 s (bands at 43 k-points) and 17 s (bands at 81 k-points) on 16 vCPUs (Intel Xeon).", "r²SCAN single point with band energies (14 atoms, 24 k-points, bands at 15 k-points): 15 s on 4 vCPUs (Intel Xeon).", "r²SCAN+SOC single point with band energies (14 atoms, 24 k-points, with a search for the band edges over many further k-points): 16 s on 16 vCPUs (Intel Xeon).", "Together these used 15 vCPU-minutes."]}}